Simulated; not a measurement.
{"formula": "Sc6Al2C", "space_group": "Fm-3m", "property": "electric field gradients and quadrupole couplings", "method": {"name": "r²SCAN", "program": "dft", "known_error": "In our tests on 74 crystals, 83 quadrupole couplings of various elements lay typically 10% from the measured ones, and within 25% four times in five, though small ones can be far off."}, "notes": ["The gradients are for atoms at rest. Vzz is the tensor's principal value of largest size. A coupling is the size of eQVzz/h, for the isotope's tabulated quadrupole moment Q (Stone, IAEA, INDC(NDS)-0833, 2021)."], "values": {"sites": {"Sc": {"Vzz_1e21_V_per_m2": -5.33, "asymmetry": 0.0, "Vzz_axis": "along ⟨100⟩ (towards a neighbouring C)", "isotope": "45Sc", "quadrupole_coupling_size_MHz": 28.3, "highest_NQR_line_MHz": 6.07}, "Al": {"Vzz_1e21_V_per_m2": 0.0}, "C": {"Vzz_1e21_V_per_m2": 0.0}}}, "structure": {"cell": {"a": 8.955}, "sites": [["Sc", "24e", 0.2462, 0, 0], ["Al", "8c", 0.25, 0.25, 0.25], ["C", "4a", 0, 0, 0]], "relaxed_in": "r²SCAN", "starting_structure": "a calculated one from the Alexandria database"}, "ground_state": {"method": "r²SCAN", "program": "dft", "energy_above_hull_meV_per_atom": 18, "magnetic_order": "none"}, "notes_on_the_results": {"notes": ["Among the atoms of Sc, Vzz lies along 3 different directions."]}, "run_times": {"this_property": ["r²SCAN single point with electric field gradients, 2 runs (9 atoms): 8 s (1,024 k-points) and 12 s (13×13×13 k-mesh) on 4 vCPUs (AMD EPYC)."]}}